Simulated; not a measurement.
{"title": "Selective deposition: a molecule's loss from a full layer of Hacac [acetylacetone (enol)] on bare Ru(0001), by H₂O [water]", "notation": "A star marks what is bound to the surface. Where an atom or a bond is called the face's, it may be the layer's.", "scope": "Only a few sorts of loss were searched, and “the by-product” is whatever leaves the layer. The co-reactant has to react within the layer. Any that splits elsewhere on the metal and diffuses in is left out. No other isomer of what leaves was searched.", "series": [{"series": "Selective deposition: a molecule's loss from a layer of Hacac [acetylacetone (enol)] on each surface, by H₂O [water]", "what_changes": "the surface"}, {"series": "Selective deposition: a molecule's loss from a layer of each inhibitor on bare Ru(0001), by H₂O [water]", "what_changes": "the inhibitor"}, {"series": "Selective deposition: a molecule's loss from a layer of Hacac [acetylacetone (enol)] on bare Ru(0001), by each co-reactant", "what_changes": "the co-reactant"}], "method": {"slab": "The slab was cut from the bulk crystal, with 4 atomic layers. The lowest 2 are held at the bulk's places. Its pattern was then repeated in a wider cell. It carries a layer of C₅H₇O₂ from Hacac, held by C–Ru and O–Ru bonds (Hacac → C₅H₇O₂* + ½ H₂), with 4 in the cell, or 2.5 per nm². Learned potentials proposed that packing, and it's full by our own criterion. For each sort of loss up to three molecules were tried, from the half that the potential finds better held (or the nearest pairs, for a disulfide), and the easiest is given. A weaker one may go sooner, and the last ones later. For this record DFT relaxed all but the 50 held atoms of the slab's 156 (Ru₁₀₀C₂₀H₂₈O₈), in a periodic cell of 13.49 by 13.49 Å at 120° (1.57 nm²) that is 27.5 Å high.", "dft": "Plane-wave PAW DFT, with a cutoff of 540 eV (around which the plane waves fade out), a 2×2 mesh of k-points shifted from Γ by 0.5 and 0.5 of a step, Gaussian smearing of 0.2 eV and a dipole correction. Each gas is one molecule in a box, at the same cutoff. Structures were converged on r²SCAN+rVV10's own forces, to 0.03 eV/Å unless a doubt says otherwise, by our optimiser, in which a learned potential only chooses the next point. Each energy is then a single point with a search for lower electronic states, magnetic ones included. The values in optB88-vdW, rev-vdW-DF2 and RPBE are such single points on r²SCAN+rVV10's structures, and not those methods' own minima or saddles. RPBE has no dispersion term, so can put a state that dispersion binds, as it does a large adsorbed molecule, far too high.", "search_for_poses": "The bound state is the lowest unreacted one that the searches for reactions met, so only places near the reacting sites were tried.", "search_for_reactions": "The sorts of reaction were chosen by rule, from the molecule's groups and the face's sites. Each was searched with the potential PET-MAD (PET-MAD-S 1.6, learned from r²SCAN without spin), with D3(BJ) added, from many docked starts at a few sites of each kind, by climbing from half-made bonds and by driving them. DFT followed the likeliest paths of the likeliest sorts, going by their tops and by how firmly their products are held. A product is its own path's, and a lower one may lie at another site. A saddle has a negative curvature in DFT, and was followed down on both sides. No barrier was searched for between the gas, the bound state and a path's own start. A lower path, or another reaction altogether, may exist.", "warnings": "The optimiser's points go through the program's interface for dynamics, which can warn of a trajectory's energy whenever the search jumps to an unrelated structure. A real change of electronic state at a given structure shows against its single point, and is then listed as a doubt.", "states": "All of these are r²SCAN+rVV10's, unless a key names another method. An atom's number is its place in the cell, and a bonded neighbour is any atom within about 1.3 times the sum of the covalent radii, which at a saddle can be a mere contact. Energies count from the surface before the step, with any arriving gas far away. An imaginary wavenumber is from DFT's curvature along a direction that the optimiser's model gave, so its size is a lower limit. Where a molecule has no bound empty level, its LUMO is a state of its box. A d band's centre is taken from 10 eV below the Fermi level to 5 eV above. The dipole is the whole cell's, and is positive where its positive end is on top. Lists of vibrations hold the other atoms still, and so can give a smaller imaginary one. Positions are those of the molecule and the atoms that hold it, with the vacuum along +z."}, "known_errors": ["This method's transition states missed our check against measurements: r²SCAN+rVV10 put 18 of 19, mostly of small molecules on silicon and metals, lower against the gas than experiments do, and was off by 0.38 eV on average (76% of their mean size, or 3.7 decades in a rate at 250 °C), and rev-vdW-DF2 by 0.30 eV (59%). A second check judged r²SCAN+rVV10's mean errors by pass marks that we fixed beforehand. Its measurements are mostly of small molecules, and its desorptions mostly of weakly bound ones, near 200 K. The 55 free-energy barriers to desorption from metals were 22% off, mostly too high, which passes, but is no better than guessing one value for all (rev-vdW-DF2 was 30% off, mostly too low, and misses). Without Au and Ag r²SCAN+rVV10's error is 32%, which would miss. The 31 on bare oxides and graphite were 18% off, which passes (rev-vdW-DF2 was 29% off, and misses). The 20 prefactors of desorption were 1.5 decades off, mostly too high, which only just passes, but is no better than guessing one value for all. The 16 free-energy barriers to a first reaction on metals were 26% off, mostly too low, which misses (rev-vdW-DF2 was 26% off, mostly too low, and misses). The 14 free-energy barriers to a layer's decomposition on metals were 51% off, mostly too high, which misses, and is no better than guessing one value for all (rev-vdW-DF2 was 50% off, and misses). The worst was four times too high, in a perfect layer that left its fragments no free site, and 3 more layers gave no value. The 10 chances that a precursor reacts at a collision were 4.2 decades off, too high in 8, which misses, and is no better than guessing one value for all (rev-vdW-DF2 was 4.0 decades off, too high in 8, and misses). About half of those references are our estimates from the dose that saturates a face, whereas the calculation is for its best site. The 12 chances that H₂ or CH₄ reacts at a collision with a metal were 1.6 decades off, too high in 12, which passes (rev-vdW-DF2 was 1.0 decades off, too high in 10, and passes). The 43 full layers' densities were 27% off, which misses. On metals the outcome was right for 42 of 43 molecules that react on heating, and 18 of 27 that leave whole, which misses. Another 5 of its slowest cases hadn't ended. No rate was checked for a precursor of Mo, Ru or Hf, on a native oxide, or for any precursor on a layer.", "Outside the rates, energies are electronic ones, extrapolated to no smearing, with no zero-point, thermal or entropy terms and no spin–orbit coupling. They hold for this slab and coverage, and the slab's size wasn't varied for this case.", "The layer is one small, perfect patch, and its neighbours' rearranging adds noise to every energy. A molecule beside a gap, a step or an earlier loss may go much sooner. One that has made further bonds to the face or to its neighbours, which this layer leaves out, may go much later.", "These are calculated steps on ideal slabs, and no forecast of whether or where a film grows, even where the methods agree. A rule that we built on such steps called 22 of 50 published cases of selective deposition rightly (44%), where always saying “no selectivity” gets 25."], "doubts": ["Some of these results are doubtful; see the notes after them."], "binding": {"value": {"quantity": "adsorption energy, which is negative where it binds. With its sign turned it's the barrier to desorption, if none lies in the way of adsorption", "eV": {"r²SCAN+rVV10": -0.65, "optB88-vdW": -0.47, "rev-vdW-DF2": -0.45, "RPBE": 0.33}, "agreement": "The slab's 3 methods with dispersion agree on the sign, and span 0.20 eV, or 31% of r²SCAN+rVV10's value. RPBE, without dispersion, has the opposite sign to r²SCAN+rVV10."}, "held_by": "1 bond between its O and the face's Ru, 2 hydrogen bonds between its H and the face's O and 1 hydrogen bond between its O and the face's H", "shortest_distances_Å": {"its O to the face's Ru": 2.22, "its H to the face's O": 1.61, "its O to the face's H": 2.15}, "its_most_stretched_bond": "O–H, by 4%", "states": {"the surface alone": {"bonded_neighbours_Å": {"Ru99": "9 Ru at 2.54 to 2.71", "O103": "C102 1.33, Ru78 2.11"}, "bader_charges_e": {"Ru99": 0.02, "O103": -1.18}, "work_function_eV": 3.36, "d_band_centres_from_the_fermi_level_eV": {"Ru99": -1.78}, "dipole_e_Å": 1.52}, "the free molecule": {"bonded_neighbours_Å": {"O157": "H158 0.96, H159 0.96", "H158": "O157 0.96"}, "bader_charges_e": {"O157": -1.13, "H158": 0.57}, "homo_lumo_gap_eV": {"r²SCAN+rVV10": 7.22}}, "the bound molecule": {"bonded_neighbours_Å": {"Ru99": "O157 2.22, 9 Ru at 2.56 to 2.74", "O103": "C102 1.34, Ru78 2.19", "O157": "H159 0.96, H158 1.00, Ru99 2.22", "H158": "O157 1.00"}, "bader_charges_e": {"Ru99": 0.15, "O103": -1.2, "O157": -1.19, "H158": 0.65, "sum over the atoms from the gas": 0.05}, "work_function_eV": 3.23, "dipole_e_Å": 1.63}}, "vibrations": {"method": "r²SCAN+rVV10, harmonic, with imaginary wavenumbers written as negative", "moving_atoms": "H3O2", "zero_point_energy_less_the_reactants_eV": 0.12, "wavenumbers_per_cm": [3770, 2972, 2794, 1591, 1344, 983, 967, 788, 626, 531, 473, 371, 311, 273, 192]}, "positions_Å": "Ru78 6.73 0.77 12.32; Ru99 5.37 -1.55 12.30; C102 8.08 -0.21 14.47; O103 6.93 0.49 14.49; O157 5.15 -1.36 14.49; H158 5.82 -0.64 14.69; H159 5.42 -2.18 14.93"}, "reactions": [{"sort": "the group's replacement by the co-reactant", "equation": "C₅H₇O₂* + H₂O → Hacac + OH*", "reacting_bonds": {"where_the_path's_search_began": "at a Ru atom bonded to nine Ru, for the first molecule that was tried", "bonds_to_form": ["H158–C143"], "bonds_to_break": ["O157–H158"], "pairs_that_the_search_drew_together": ["O157–Ru94"], "bonds_free_to_break_or_stay": ["C143–Ru89", "C144–Ru89", "O145–Ru93", "C146–Ru88", "C147–Ru88", "O149–Ru92"]}, "outcome": "One saddle was found on the path.", "doubts": ["Some of these results are doubtful; see the notes after them."], "values": [{"quantity": "barrier, from the bound molecule to the highest saddle", "eV": {"r²SCAN+rVV10": 0.85, "optB88-vdW": 0.68, "rev-vdW-DF2": 0.73, "RPBE": 0.5}, "agreement": "The slab's 3 methods with dispersion span 0.17 eV, or 20% of r²SCAN+rVV10's value."}, {"quantity": "energy of the highest saddle, from the reactants apart", "eV": {"r²SCAN+rVV10": 0.2, "optB88-vdW": 0.21, "rev-vdW-DF2": 0.28, "RPBE": 0.82}, "agreement": "The slab's 3 methods with dispersion agree on the sign, and span 0.08 eV, or 40% of r²SCAN+rVV10's value. RPBE, without dispersion, has the same sign as r²SCAN+rVV10."}, {"quantity": "reaction energy with all the products on the surface, from the reactants apart", "eV": {"r²SCAN+rVV10": -0.28, "optB88-vdW": -0.32, "rev-vdW-DF2": -0.18, "RPBE": 0.27}, "agreement": "The slab's 3 methods with dispersion agree on the sign, and span 0.14 eV, or 50% of r²SCAN+rVV10's value. RPBE, without dispersion, has the opposite sign to r²SCAN+rVV10."}, {"quantity": "reaction energy with the by-product in the gas, from the reactants apart", "eV": {"r²SCAN+rVV10": 1.2, "optB88-vdW": 0.81, "rev-vdW-DF2": 0.88, "RPBE": -0.79}, "agreement": "The slab's 3 methods with dispersion agree on the sign, and span 0.39 eV, or 32% of r²SCAN+rVV10's value. RPBE, without dispersion, has the opposite sign to r²SCAN+rVV10."}, {"quantity": "desorption energy of the by-product, which includes the surface's relaxation afterwards, with no barrier searched for", "eV": {"r²SCAN+rVV10": 1.48, "optB88-vdW": 1.13, "rev-vdW-DF2": 1.06, "RPBE": -1.07}, "agreement": "The slab's 3 methods with dispersion agree on the sign, and span 0.42 eV, or 28% of r²SCAN+rVV10's value. RPBE, without dispersion, has the opposite sign to r²SCAN+rVV10."}], "states": [{"state": "the path's start", "is": "a minimum", "energy_eV": 0.12, "lengths_Å": {"H158–C143": 1.78, "O157–H158": 1.01, "O157–Ru94": 2.27, "C143–Ru89": 3.8, "C144–Ru89": 3.17, "O145–Ru93": 2.16, "C146–Ru88": 2.18, "C147–Ru88": 2.12, "O149–Ru92": 2.23}, "other_bonds_since_the_reactants": "Ru90–O157 formed"}, {"state": "the saddle", "is": "a saddle", "energy_eV": 0.2, "lengths_Å": {"H158–C143": 1.41, "O157–H158": 1.18, "O157–Ru94": 2.22, "C143–Ru89": 3.66, "C144–Ru89": 3.14, "O145–Ru93": 2.2, "C146–Ru88": 2.19, "C147–Ru88": 2.11, "O149–Ru92": 2.24}, "angles_deg": {"O157–H158–C143": 172, "Ru89–C143–H158": 52}, "imaginary_wavenumber_per_cm": 1021, "bonded_neighbours_Å": {"Ru88": "C147 2.11, C146 2.19, 9 Ru at 2.67 to 2.76", "Ru89": "9 Ru at 2.53 to 2.75", "Ru92": "O149 2.24, 9 Ru at 2.56 to 2.71", "Ru93": "O145 2.20, 9 Ru at 2.57 to 2.76", "Ru94": "O157 2.22, 9 Ru at 2.53 to 2.76", "C143": "H151 1.08, H150 1.09, C144 1.40", "C144": "O145 1.31, C143 1.40, C146 1.46", "O145": "C144 1.31, Ru93 2.20", "C146": "H152 1.08, C147 1.45, C144 1.46, Ru88 2.19", "C147": "O149 1.43, C146 1.45, C148 1.50, Ru88 2.11", "O149": "H156 1.02, C147 1.43, Ru92 2.24", "O157": "H159 0.99, H158 1.18, Ru94 2.22, Ru90 2.25", "H158": "O157 1.18"}, "bader_charges_e": {"Ru88": 0.11, "Ru89": 0.01, "Ru92": 0.14, "Ru93": 0.16, "Ru94": 0.16, "C143": -0.19, "C144": 0.69, "O145": -1.21, "C146": -0.14, "C147": 0.34, "O149": -1.15, "O157": -1.18, "H158": 0.48}, "work_function_eV": 3.3, "dipole_e_Å": 1.57, "other_bonds_since_the_reactants": "Ru90–O157 formed"}, {"state": "the path's end", "is": "a minimum", "energy_eV": -0.28, "lengths_Å": {"H158–C143": 1.09, "O157–H158": 2.68, "O157–Ru94": 2.12, "C143–Ru89": 3.87, "C144–Ru89": 3.15, "O145–Ru93": 2.23, "C146–Ru88": 2.22, "C147–Ru88": 2.09, "O149–Ru92": 2.27}, "bonded_neighbours_Å": {"Ru88": "C147 2.09, C146 2.22, 9 Ru at 2.67 to 2.76", "Ru89": "9 Ru at 2.53 to 2.75", "Ru92": "O149 2.27, 9 Ru at 2.56 to 2.72", "Ru93": "O145 2.23, 9 Ru at 2.57 to 2.76", "Ru94": "O157 2.12, 9 Ru at 2.54 to 2.76", "C143": "H150 1.09, H158 1.09, H151 1.10, C144 1.49", "C144": "O145 1.28, C146 1.42, C143 1.49", "O145": "C144 1.28, Ru93 2.23", "C146": "H152 1.08, C144 1.42, C147 1.46, Ru88 2.22", "C147": "O149 1.44, C146 1.46, C148 1.51, Ru88 2.09", "O149": "H156 0.99, C147 1.44, Ru92 2.27", "O157": "H159 0.98, Ru94 2.12, Ru90 2.14", "H158": "C143 1.09"}, "bader_charges_e": {"Ru88": 0.11, "Ru89": 0.04, "Ru92": 0.12, "Ru93": 0.14, "Ru94": 0.22, "C143": 0.03, "C144": 0.81, "O145": -1.21, "C146": -0.14, "C147": 0.32, "O149": -1.14, "O157": -1.14, "H158": 0.05}, "work_function_eV": 3.19, "dipole_e_Å": 1.67, "other_bonds_since_the_reactants": "Ru90–O157 formed"}, {"state": "the surface after the step", "is": "a minimum", "lengths_Å": {"O157–Ru94": 2.13}, "bonded_neighbours_Å": {"Ru88": "9 Ru at 2.55 to 2.73", "Ru89": "9 Ru at 2.55 to 2.72", "Ru92": "9 Ru at 2.55 to 2.72", "Ru93": "9 Ru at 2.55 to 2.72", "Ru94": "O157 2.13, 9 Ru at 2.55 to 2.78", "O157": "H159 0.98, Ru94 2.13, Ru90 2.14"}, "bader_charges_e": {"Ru88": -0.08, "Ru89": 0.03, "Ru92": -0.07, "Ru93": -0.06, "Ru94": 0.2, "O157": -1.13}, "work_function_eV": 3.76, "dipole_e_Å": 1.19, "other_bonds_since_the_reactants": "Ru90–O157 formed"}, {"state": "the leaving gas", "is": "a molecule of C₅H₈O₂", "lengths_Å": {"H158–C143": 1.09}, "bonded_neighbours_Å": {"C143": "H151 1.09, H150 1.09, H158 1.09, C144 1.50", "C144": "O145 1.25, C146 1.43, C143 1.50", "O145": "C144 1.25", "C146": "H152 1.08, C147 1.37, C144 1.43", "C147": "O149 1.31, C146 1.37, C148 1.49", "O149": "H156 1.03, C147 1.31", "H158": "C143 1.09"}, "bader_charges_e": {"C143": 0.01, "C144": 0.92, "O145": -1.2, "C146": -0.05, "C147": 0.67, "O149": -1.2, "H158": 0.02}, "homo_lumo_gap_eV": {"r²SCAN+rVV10": 4.08}}], "vibrations_at_its_top": {"method": "r²SCAN+rVV10, harmonic, with imaginary wavenumbers written as negative", "moving_atoms": "C5H10O4", "zero_point_energy_less_the_reactants_eV": -0.02, "wavenumbers_per_cm": [3188, 3179, 3170, 3106, 3086, 3005, 2992, 2910, 2730, 1549, 1499, 1461, 1457, 1419, 1417, 1384, 1333, 1290, 1255, 1206, 1137, 1100, 1039, 1027, 994, 982, 980, 959, 932, 926, 876, 815, 790, 782, 708, 664, 641, 556, 548, 525, 498, 453, 389, 388, 365, 359, 309, 293, 283, 242, 204, 187, 179, 151, 115, 106, -1028]}, "positions_Å": {"the saddle": "Ru88 4.05 5.42 12.48; Ru89 1.39 5.39 12.26; Ru90 -1.27 5.45 12.31; Ru92 5.38 7.77 12.31; Ru93 2.69 7.81 12.33; Ru94 0.00 7.72 12.28; C143 1.38 6.33 15.80; C144 2.48 6.58 14.96; O145 2.73 7.79 14.53; C146 3.42 5.53 14.57; C147 4.82 5.88 14.40; C148 5.87 5.07 15.10; O149 5.16 7.27 14.48; H150 1.04 7.19 16.37; H151 1.35 5.37 16.29; H152 3.22 4.57 15.01; H153 6.85 5.09 14.59; H154 6.02 5.45 16.12; H155 5.58 4.02 15.16; H156 4.26 7.73 14.57; O157 -0.57 6.60 14.11; H158 0.30 6.38 14.88; H159 -1.36 7.03 14.52", "the surface after the step": "Ru88 4.07 5.48 12.30; Ru89 1.39 5.44 12.28; Ru90 -1.28 5.48 12.32; Ru92 5.35 7.77 12.30; Ru93 2.74 7.77 12.29; Ru94 0.02 7.72 12.31; O157 -0.47 6.51 14.00; H159 -1.24 6.94 14.45"}, "notes_on_the_results": {"doubts": ["The path's start lies 0.77 eV above the adsorbed complex. No path up to it was converged, so a higher saddle may lie there."]}}], "rates": {"about": "Rates are by transition-state theory, from each named method's energies on r²SCAN+rVV10's structures, with a value for each temperature. The spread is the range of the methods' logarithms. rev-vdW-DF2 and optB88-vdW are close kin, so their agreement shows little. Gases are ideal, with their translation, rigid rotation, symmetry number and spin. Calculated vibrations are r²SCAN+rVV10's harmonic ones, of the whole molecule and of the surface's light atoms that it engages. A small imaginary one counts as real, and any under 50 cm⁻¹ is raised to that. Every site is taken to cover 0.2 nm², to match the calculated one, to ignore its neighbours and to trap each molecule that strikes it while it's empty. Desorption follows from that by detailed balance. “At once” marks a constant over kT/h, about 10¹³ s⁻¹, where this theory fails and no spread is given. A reaction's rate is how fast an unreacted site is converted for good, if that were its only reaction. A layer's group that leaves as a molecule counts as lost only once it's in the gas. The rate includes the wait for a molecule, so it can't exceed the collisions, and methods that all reach that limit may still differ on the barrier. Tunnelling, other conformers and a weakly bound molecule's free gliding are left out, so the spread isn't the whole error. These are single steps on an ideal face, and not rates of growth.", "celsius": [150, 250, 350, 450], "gas_pressure_Pa": 10, "log10_collisions_with_a_site_per_second": [4.8, 4.7, 4.7, 4.7], "the_whole_molecule": {"vibrations": "calculated", "entropy_of_adsorption_J_per_mol_K_at_250_C_and_1_bar": -159, "desorption": {"log10_prefactor_per_second_at_250_C": 16.8, "arrhenius_activation_energy_eV_at_250_C": {"r²SCAN+rVV10": 0.54}, "log10_rate_constant_per_second": {"r²SCAN+rVV10": [10.3, 11.6, 12.4, 13.0], "rev-vdW-DF2": [12.7, "at once", "at once", "at once"], "optB88-vdW": [12.5, "at once", "at once", "at once"], "spread": [2.4, null, null, null]}}, "log10_share_of_sites_taken_if_it_did_not_react": {"r²SCAN+rVV10": [-5.5, -6.8, -7.7, -8.3], "rev-vdW-DF2": [-7.9, -8.8, -9.3, -9.7], "optB88-vdW": [-7.7, -8.6, -9.2, -9.6], "spread": [2.4, 2.0, 1.6, 1.4]}}, "reactions": [{"equation": "C₅H₇O₂* + H₂O → Hacac + OH*", "vibrations": "calculated", "over_its_transition_state_from_the_bound_molecule": {"log10_prefactor_per_second_at_250_C": 12.9, "arrhenius_activation_energy_eV_at_250_C": {"r²SCAN+rVV10": 0.72, "rev-vdW-DF2": 0.6, "optB88-vdW": 0.54}, "log10_rate_constant_per_second": {"r²SCAN+rVV10": [4.4, 6.0, 7.1, 7.9], "rev-vdW-DF2": [5.8, 7.2, 8.1, 8.8], "optB88-vdW": [6.4, 7.7, 8.5, 9.1], "spread": [2.0, 1.7, 1.4, 1.2]}}, "log10_reverse_rate_constant_per_second": {"r²SCAN+rVV10": [8.0, 8.7, 9.2, 9.6], "rev-vdW-DF2": [8.2, 8.9, 9.4, 9.7], "optB88-vdW": [7.4, 8.3, 8.9, 9.3], "spread": [0.8, 0.6, 0.5, 0.4]}, "desorption_of_its_by_product": {"log10_prefactor_per_second_at_250_C": 19.8, "arrhenius_activation_energy_eV_at_250_C": {"r²SCAN+rVV10": 1.41, "rev-vdW-DF2": 1.0, "optB88-vdW": 1.06}, "log10_rate_constant_per_second": {"r²SCAN+rVV10": [2.9, 6.2, 8.4, 9.9], "rev-vdW-DF2": [7.9, 10.2, 11.7, 12.8], "optB88-vdW": [7.1, 9.6, 11.2, 12.3], "spread": [5.0, 4.0, 3.3, 2.9]}}, "log10_chance_that_a_colliding_molecule_reacts_before_it_leaves": {"r²SCAN+rVV10": [-11.0, -8.1, -6.2, -5.3], "rev-vdW-DF2": [-7.4, -6.4, -5.9, -5.6], "optB88-vdW": [-6.5, -5.7, -5.4, -5.1], "spread": [4.5, 2.4, 0.8, 0.5]}, "log10_rate_per_site_per_second": {"r²SCAN+rVV10": [-6.2, -3.4, -1.5, -0.6], "rev-vdW-DF2": [-2.6, -1.6, -1.2, -1.0], "optB88-vdW": [-1.7, -0.9, -0.7, -0.5], "spread": [4.5, 2.5, 0.8, 0.5]}}]}, "notes_on_the_results": {"doubts": ["The layer is crowded, in that its weakest molecule gains 1.2 eV less than a lone one in r²SCAN+rVV10. Any one molecule's loss can relieve that, so a fast loss may only thin the layer."]}, "run_times": ["r²SCAN+rVV10 relaxation, with the learned potential PET-MAD choosing the steps, 7 runs (144 to 159 atoms): 260 to 1,183 s each on 16 vCPUs (AMD EPYC, Intel Xeon).", "r²SCAN+rVV10 single point, with a search for lower electronic states, 13 runs (144 to 159 atoms): 1,801 to 2,889 s each on 16 vCPUs (AMD EPYC, Intel Xeon).", "r²SCAN+rVV10 relaxation of a molecule in the DFT code, with the learned potential PET-MAD choosing the steps, 3 runs (3 to 15 atoms): 14 to 138 s each on 8 vCPUs (AMD EPYC, Intel Xeon).", "r²SCAN+rVV10 single point of a molecule in the DFT code, with a search for lower electronic states, 3 runs (3 to 15 atoms): 15 to 63 s each on 8 vCPUs (AMD EPYC).", "search for the step's paths with the learned potential PET-MAD and D3(BJ) (159 atoms): 2,250 s on 32 vCPUs (AMD EPYC).", "r²SCAN+rVV10 search for saddles and their ends in the DFT code, with the learned potential PET-MAD choosing the steps, 2 runs (159 atoms): 1,628 to 3,377 s each on 16 vCPUs (AMD EPYC).", "anneals by molecular dynamics, and relaxations with a learned potential, and not DFT, 2 runs (144 atoms): 53 to 60 s each on one shared H100.", "rev-vdW-DF2 single point of a molecule in the DFT code, with a search for lower electronic states, 3 runs (3 to 15 atoms): 9 to 37 s each on 8 vCPUs (AMD EPYC).", "optB88-vdW single point of a molecule in the DFT code, with a search for lower electronic states, 3 runs (3 to 15 atoms): 16 to 43 s each on 8 vCPUs (AMD EPYC).", "RPBE single point of a molecule in the DFT code, with a search for lower electronic states, 3 runs (3 to 15 atoms): 6 to 20 s each on 8 vCPUs (AMD EPYC).", "rev-vdW-DF2 single point, with a search for lower electronic states (156 atoms): 1,154 s on 16 vCPUs (AMD EPYC).", "optB88-vdW single point, with a search for lower electronic states (156 atoms): 1,217 s on 16 vCPUs (AMD EPYC).", "RPBE single point, with a search for lower electronic states (156 atoms): 1,139 s on 16 vCPUs (AMD EPYC).", "rev-vdW-DF2 single points on 4 structures in the DFT code, with a search for lower electronic states, 2 runs (159 atoms): 3,157 to 4,857 s each on 16 vCPUs (AMD EPYC).", "optB88-vdW single points on 4 structures in the DFT code, with a search for lower electronic states, 2 runs (159 atoms): 5,416 to 6,986 s each on 16 vCPUs (AMD EPYC, Intel Xeon).", "RPBE single points on 4 structures in the DFT code, with a search for lower electronic states, 2 runs (159 atoms): 3,464 to 4,662 s each on 16 vCPUs (AMD EPYC, Intel Xeon).", "r²SCAN+rVV10 force constants by finite differences in the DFT code, 11 runs (144 to 159 atoms): 859 to 10,890 s each on 16 vCPUs (AMD EPYC, Intel Xeon).", "r²SCAN+rVV10 force constants by finite differences in the DFT code, 2 runs (3 to 15 atoms): 57 to 871 s each on 8 vCPUs (AMD EPYC, Intel Xeon)."]}